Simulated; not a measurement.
{"formula": "BaGd2Si3O10", "space_group": "P2_1/m", "property": "magnetic ordering temperature, exchange couplings and magnons", "method": {"name": "r²SCAN fit to collinear orders' energies, with a classical Monte Carlo", "program": "The DFT code and UppASD 6.0.2", "known_error": "Our tests had too few crystals with such spins to give its error."}, "notes": ["The couplings are from the energies of collinear orders, with the relaxed crystal held. 14 runs were made, in cells of up to 64 atoms. The k-meshes have 12 to 24 points.", "The magnons are from linear spin-wave theory without anisotropy.", "The Curie–Weiss temperature is much rougher than an ordering temperature, and can have the wrong sign where couplings compete.", "A coupling's neighbours are the number of such pairs that an atom of its first site has, on average.", "With the same couplings, quantum spins S would have mean-field and Curie–Weiss temperatures (S + 1)/S times as large as these classical ones.", "The model leaves out the spins' dipolar energy, which matters where they order at a few kelvin.", "The remaining notes are on the crystal's structure and ground state.", "The gap in r²SCAN is typically 20 to 30% too narrow, by our tests.", "r²SCAN can choose the wrong magnetic order, or give one to a crystal that really has none."], "structure": {"cell": {"a": 5.451, "b": 12.248, "c": 6.94, "beta": 106.4}, "sites": [["Ba", "2e", 0.2361, 0.25, 0.4841], ["Gd", "4f", 0.1612, 0.5976, 0.1872], ["Si", "2e", 0.4148, 0.25, 0.0113], ["Si", "4f", 0.3047, 0.5638, 0.7146], ["O", "2e", 0.1243, 0.25, 0.8662], ["O", "2e", 0.6207, 0.25, 0.8839], ["O", "4f", 0.1027, 0.5538, 0.8492], ["O", "4f", 0.1684, 0.626, 0.5073], ["O", "4f", 0.4253, 0.0531, 0.6878], ["O", "4f", 0.4505, 0.1428, 0.1593]], "relaxed_in": "r²SCAN", "starting_structure": "a measured one from the Crystallography Open Database"}, "values": {"neel_temperature_K": 1.1, "mean_field_temperature_K": 5.6, "curie_weiss_temperature_K": -5.4, "model_keeps_the_order": true, "magnon_bandwidth_meV": 0.37, "fastest_magnon_speed_km_per_s": 0.16, "slowest_magnon_speed_km_per_s": 0.03, "mean_spins_with_what_they_induce_μB": {"Gd": 7.0}, "chief_couplings": [{"pair": "Gd–Gd", "distance_Å": 3.6, "neighbours": 1, "spins": "opposed", "J_meV": -1.07}, {"pair": "Gd–Gd", "distance_Å": 3.73, "neighbours": 1, "spins": "opposed", "J_meV": -0.33}, {"pair": "Gd–Gd", "distance_Å": 5.4, "neighbours": 1, "spins": "opposed", "J_meV": 0.01}, {"pair": "Gd–Gd", "distance_Å": 5.45, "neighbours": 2, "spins": "parallel", "J_meV": 0.02}, {"pair": "Gd–Gd", "distance_Å": 5.62, "neighbours": 1, "spins": "opposed", "J_meV": -0.01}, {"pair": "Gd–Gd", "distance_Å": 5.65, "neighbours": 1, "spins": "opposed", "J_meV": -0.02}, {"pair": "Gd–Gd", "distance_Å": 6.61, "neighbours": 2, "spins": "opposed", "J_meV": 0.0}]}, "ground_state": {"method": "r²SCAN", "program": "dft", "energy_above_hull_meV_per_atom": 4, "magnetic_order": "antiferromagnetic"}, "notes_on_the_results": {"notes": ["They are fitted to E = −Σ J e·e over pairs of unit vectors, so a positive J favours parallel spins. There are 7 couplings, out to 6.6 Å, which take in those of longer bonds. The fit misses the energies by 0.00 meV per spin, where those energies span 1.5 meV per spin.", "All of one atom's couplings add up to: Gd +1.45 meV. In such a sum each counts as positive where it favours this order. In the model, parallel spins lie 1.4 meV per spin above this order, with the structure held.", "In the model this order is stable against every small turn, so no spiral, canting or other order lies lower."]}, "run_times": {"this_property": ["r²SCAN single point, 14 runs (spin-polarised): from 14 s (32 atoms, 24 k-points) to 41 s (64 atoms, 12 k-points) on 16 vCPUs (AMD EPYC), summing to 6.0 min.", "UppASD, classical Heisenberg Monte Carlo temperature scan with the model's ground state and spin waves (4 spins and 18 couplings per cell, supercells of some thousands of spins): 18 s on 16 vCPUs (AMD EPYC).", "Together these used 1.7 vCPU-hours."]}}